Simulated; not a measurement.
{"series": "Responses to fields and strains: Fluorite oxides with 1 Ca on cation sites and 1 anion vacancy, in a cell of 32 formula units, as a (001) film at +3% strain", "what_changes": "the host", "about": "These values are gathered from the members' own records, and the series may have further members that aren't given here. A pair of members is compared in the methods that have both. The methods disagree on it if two put it in opposite orders, each by more than any stated margin, and it's otherwise too close to tell if one is within that margin. Signs are counted likewise. A percentage is null where the mean size is within the margin. Agreement between methods doesn't show that they're right.", "quantities": [{"quantity": "the polar phase's static permittivity normal to the film", "methods_and_checks": ["DFT, for one domain at 0 K, from structures that the learned potential PET-MAD proposed. Each functional has its own relaxations. Against measurements, the static permittivity of stress-free cells in r²SCAN+rVV10 had errors of −31 to +145% (8 values) in HfO2 and its alloys and −11 to +27% (6 values) in ZrO2 and its alloys."], "members": [{"member": "Hf0.5Zr0.5O2", "r²SCAN+rVV10": 28.7, "PBEsol": 29.9, "LDA": 26.7}, {"member": "HfO2", "r²SCAN+rVV10": 26.4, "PBEsol": 27.9, "LDA": 24.6}, {"member": "ZrO2", "r²SCAN+rVV10": 31.6, "PBEsol": 32.7, "LDA": 29.2}], "agreement": {"margin": 0.3, "all methods": {"on_each_member's_sign": {"agree": 3, "disagree": 0}, "on_each_pair's_order": {"agree": 3, "disagree": 0}}, "PBEsol against r²SCAN+rVV10": {"on_each_member's_sign": {"agree": 3, "disagree": 0}, "on_each_pair's_order": {"agree": 3, "disagree": 0}, "mean_difference": 1.27, "mean_absolute_difference_as_percent_of_the_mean_size": 4.4, "mean_absolute_difference_in_changes_between_members_as_percent_of_their_mean_size": 7.7}, "LDA against r²SCAN+rVV10": {"on_each_member's_sign": {"agree": 3, "disagree": 0}, "on_each_pair's_order": {"agree": 3, "disagree": 0}, "mean_difference": -2.07, "mean_absolute_difference_as_percent_of_the_mean_size": 7.2, "mean_absolute_difference_in_changes_between_members_as_percent_of_their_mean_size": 11.5}}}, {"quantity": "the polar phase's e33, in C/m²", "methods_and_checks": ["DFT, for one domain at 0 K, from structures that the learned potential PET-MAD proposed. Each functional has its own relaxations. Signs are for an axis along the polarisation, as counted from the fluorite structure. This quantity wasn't checked against measurements in HfO2 or ZrO2."], "members": [{"member": "Hf0.5Zr0.5O2", "r²SCAN+rVV10": -2.45, "PBEsol": -2.39, "LDA": -2.32}, {"member": "HfO2", "r²SCAN+rVV10": -2.54, "PBEsol": -2.52, "LDA": -2.29}, {"member": "ZrO2", "r²SCAN+rVV10": -2.42, "PBEsol": -2.37, "LDA": -2.43}], "agreement": {"margin": 0.015, "all methods": {"on_each_member's_sign": {"agree": 3, "disagree": 0}, "on_each_pair's_order": {"agree": 0, "disagree": 3}}, "PBEsol against r²SCAN+rVV10": {"on_each_member's_sign": {"agree": 3, "disagree": 0}, "on_each_pair's_order": {"agree": 3, "disagree": 0}, "mean_difference": 0.0433, "mean_absolute_difference_as_percent_of_the_mean_size": 1.8, "mean_absolute_difference_in_changes_between_members_as_percent_of_their_mean_size": 33.3}, "LDA against r²SCAN+rVV10": {"on_each_member's_sign": {"agree": 3, "disagree": 0}, "on_each_pair's_order": {"agree": 0, "disagree": 3}, "mean_difference": 0.123, "mean_absolute_difference_as_percent_of_the_mean_size": 5.3, "mean_absolute_difference_in_changes_between_members_as_percent_of_their_mean_size": 216.7}}}, {"quantity": "the polar phase's d33 with its plane clamped, in pm/V", "methods_and_checks": ["DFT, for one domain at 0 K, from structures that the learned potential PET-MAD proposed. Each functional has its own relaxations. Signs are for an axis along the polarisation, as counted from the fluorite structure. This quantity wasn't checked against measurements in HfO2 or ZrO2."], "members": [{"member": "Hf0.5Zr0.5O2", "r²SCAN+rVV10": -7.76, "PBEsol": -7.95, "LDA": -7.11}, {"member": "HfO2", "note": "Its own record lists a doubt. The polar phase's softest strain has a modulus of 40 GPa in r²SCAN+rVV10, 33 GPa in PBEsol and 58 GPa in LDA, so the constants d that involve it are uncertain.", "r²SCAN+rVV10": -8.37, "PBEsol": -9.06, "LDA": -6.92}, {"member": "ZrO2", "note": "Its own record lists a doubt. The polar phase's softest strain has a modulus of 37 GPa in r²SCAN+rVV10, 33 GPa in PBEsol and 54 GPa in LDA, so the constants d that involve it are uncertain.", "r²SCAN+rVV10": -8.05, "PBEsol": -8.38, "LDA": -7.76}], "agreement": {"margin": 0.05, "all methods": {"on_each_member's_sign": {"agree": 3, "disagree": 0}, "on_each_pair's_order": {"agree": 1, "disagree": 2}}, "PBEsol against r²SCAN+rVV10": {"on_each_member's_sign": {"agree": 3, "disagree": 0}, "on_each_pair's_order": {"agree": 3, "disagree": 0}, "mean_difference": -0.403, "mean_absolute_difference_as_percent_of_the_mean_size": 5.0, "mean_absolute_difference_in_changes_between_members_as_percent_of_their_mean_size": 82.0}, "LDA against r²SCAN+rVV10": {"on_each_member's_sign": {"agree": 3, "disagree": 0}, "on_each_pair's_order": {"agree": 1, "disagree": 2}, "mean_difference": 0.797, "mean_absolute_difference_as_percent_of_the_mean_size": 9.9, "mean_absolute_difference_in_changes_between_members_as_percent_of_their_mean_size": 190.2}}}, {"quantity": "the monoclinic phase's static permittivity normal to the film, with its long axis (when stress-free) in the film's plane and its twofold axis in the film's plane", "methods_and_checks": ["DFT, for one domain at 0 K, from structures that the learned potential PET-MAD proposed. Each functional has its own relaxations. Against measurements, the static permittivity of stress-free cells in r²SCAN+rVV10 had errors of −31 to +145% (8 values) in HfO2 and its alloys and −11 to +27% (6 values) in ZrO2 and its alloys."], "members": [{"member": "Hf0.5Zr0.5O2", "r²SCAN+rVV10": 20.5, "r²SCAN": 20.9, "PBEsol": 21.5, "LDA": 20.4}, {"member": "HfO2", "r²SCAN+rVV10": 19.1, "r²SCAN": 19.6, "PBEsol": 20.2, "LDA": 19.3}, {"member": "ZrO2", "r²SCAN+rVV10": 21.7, "r²SCAN": 22.2, "PBEsol": 22.7, "LDA": 21.4}], "agreement": {"margin": 0.2, "all methods": {"on_each_member's_sign": {"agree": 3, "disagree": 0}, "on_each_pair's_order": {"agree": 3, "disagree": 0}}, "r²SCAN against r²SCAN+rVV10": {"on_each_member's_sign": {"agree": 3, "disagree": 0}, "on_each_pair's_order": {"agree": 3, "disagree": 0}, "mean_difference": 0.467, "mean_absolute_difference_as_percent_of_the_mean_size": 2.3, "mean_absolute_difference_in_changes_between_members_as_percent_of_their_mean_size": 3.8}, "PBEsol against r²SCAN+rVV10": {"on_each_member's_sign": {"agree": 3, "disagree": 0}, "on_each_pair's_order": {"agree": 3, "disagree": 0}, "mean_difference": 1.03, "mean_absolute_difference_as_percent_of_the_mean_size": 5.1, "mean_absolute_difference_in_changes_between_members_as_percent_of_their_mean_size": 3.8}, "LDA against r²SCAN+rVV10": {"on_each_member's_sign": {"agree": 3, "disagree": 0}, "on_each_pair's_order": {"agree": 3, "disagree": 0}, "mean_difference": -0.0667, "mean_absolute_difference_as_percent_of_the_mean_size": 1.0, "mean_absolute_difference_in_changes_between_members_as_percent_of_their_mean_size": 19.2}}}]}